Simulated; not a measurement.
{"formula": "EuF2", "space_group": "Fm-3m", "property": "the optical frequencies, with the atoms that move in each", "method": {"name": "lattice dynamics at Γ, starting from the crystal as relaxed in AM05", "program": "VASP 6.6.1", "run_in": "AM05", "as_run": ["VASP calculated the vibrations at Γ from displacements in AM05, for the relaxed crystal, in its magnetic order."], "in_general": "The harmonic frequencies at the zone centre of the primitive cell are calculated in the ground state's own method and magnetic order, for a metal or an insulator. They leave out the longitudinal shift, anharmonicity and the rest of the zone, so they can't show that a crystal is stable. Against 15 or more crystals' measurements, r²SCAN's and HSE06's highest frequency was typically 2 or 3% off, more if soft. Our DFT code gives the force constants, or VASP the forces on displaced atoms, from which our own scripts take them. The scripts impose the crystal's symmetry and the acoustic sum rule, and find the modes.", "caveats": ["The ground state's runs didn't search the filling of the open d or f shell, so a state of lower energy, perhaps with a gap, may have been missed."]}, "notes": ["VASP calculated the vibrations at Γ from displacements in AM05, for the relaxed crystal, in its magnetic order."], "structure": {"cell": {"a": 5.794}, "sites": [["Eu", "4a", 0, 0, 0], ["F", "8c", 0.25, 0.25, 0.25]], "relaxed_in": "AM05", "starting_structure": "a measured one from the Crystallography Open Database"}, "values": {"lowest_optical_vibration_at_Γ_in_cm⁻¹": 161, "highest_vibration_at_Γ_without_the_longitudinal_shift_in_cm⁻¹": 272}, "notes_on_the_results": {"notes": ["Optical vibrations at Γ in cm⁻¹, each with the element that has the largest share of its kinetic energy: 161 (×3, 80% F), 272 (×3, 100% F).", "Each element's frequency in cm⁻¹, if one of its atoms moved in every primitive cell, all in step, with the other atoms held, as a root mean square over sites and directions: Eu 72 and F 217. The root mean square of all the frequencies at Γ, with the three acoustic ones as zero, is 182 cm⁻¹."]}, "run_times": {"this_calculation": ["VASP, AM05 forces in one displaced cell for Γ phonons, 2 runs (3 atoms, 16×16×16 k-mesh, spin-polarised): 2.3 to 14 min each on 16 vCPUs (AMD EPYC)."]}}